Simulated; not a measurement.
{"conductor": "Al3Sc (L12)", "boundary": "Σ21 (4-21)[11-2] symmetric tilt boundary", "disorientation_deg": 44.4, "series": ["The resistance of grain boundaries in Al3Sc (L12): symmetric tilt about [11-2]", "The resistance of the Σ21 (4-21)[11-2] symmetric tilt boundary in cubic conductors"], "method": "Landauer transmission at zero bias between two semi-infinite perfect crystals, from plane-wave PAW DFT in our DFT code, in r²SCAN, PBEsol and LAK (the meta-GGA of Lebeda, Aschebrock and Kümmel), all on one structure. The junction's potential comes from a slab of 222 atoms, with about 15 Å or more of each crystal, k-points that span 38 Å or more, a Gaussian smearing of 0.1 eV and no search for lower electronic states. The program then solved that slab again with Fermi–Dirac occupations at 300 K, on k-points that it chose for an error of 1% in the resistance (130 inequivalent ones in r²SCAN, where the table of runs counts the first run's). Each crystal's potential comes from a bulk run of its own. The plane waves fade out smoothly around 330 eV in r²SCAN, 300 eV in PBEsol and 570 eV in LAK. The conductance per area, G, is averaged over the electrons' energies at 300 K, with the atoms at rest, and is summed over 474 inequivalent k-points in r²SCAN, which the program refined. With G₁ and G₂ the perfect crystals' ballistic conductances, the specific resistance is 1/G − (1/G₁ + 1/G₂)/2, a formula that takes the arriving electrons' directions to be randomised. 1 fΩ m² is 10⁻¹⁵ Ω m².", "structure_found_by": "The clean boundary is flat, ordered and at 0 K. 526 trials on interatomic potentials, ranked by the learned potential PET-MAD, proposed its forms, at the crystal's own composition. r²SCAN relaxed the best in a periodic bicrystal, whose boundaries are about 13 Å apart, and this is the lowest that ended soundly, or the simplest that ties with it. It was then set between two perfect crystals at r²SCAN's lattice, which were held at the offset of that bicrystal's grains, and r²SCAN relaxed the 20 Å between them again, in a slab with about 7 Å or more of each.", "tests": "On 15 ordered grain boundaries in 11 conductors, 25 Å of each crystal in the slab changed the resistance by at most 0.5%. Relaxing a region about 10 Å thicker around each of those boundaries changed its resistance by at most 2%. As a second code, SIESTA with TBtrans repeated 200 of our smaller ordered boundaries in PBEsol, on the same structures and by the same formula. Of those, 95 had a guest, and 183 were drawn at random. It gave no result on 2 more. Our DFT code's whole resistance differed from SIESTA's by a median 1.3%, and by at most 20%.", "lab_check": "We found no usable measurement of the resistance of a boundary or fault in such a compound. On elemental metals' clean boundaries this method missed its lab check, as in earlier studies, since real polycrystals resisted up to several times as much.", "results": {"r²SCAN": {"specific_resistance_fOhm_m2": 1.59, "conductance_per_fOhm_m2": 0.2995, "perfect_crystal's_ballistic_conductance_per_fOhm_m2": 0.571, "percent_of_channels_reflected": 47.5, "program's_estimate_of_the_k_sum's_error_in_the_conductance_percent": 0.6}, "PBEsol": {"specific_resistance_fOhm_m2": 1.57, "conductance_per_fOhm_m2": 0.3017, "perfect_crystal's_ballistic_conductance_per_fOhm_m2": 0.573, "percent_of_channels_reflected": 47.3, "program's_estimate_of_the_k_sum's_error_in_the_conductance_percent": 0.6}, "LAK": {"specific_resistance_fOhm_m2": 1.6, "conductance_per_fOhm_m2": 0.2982, "perfect_crystal's_ballistic_conductance_per_fOhm_m2": 0.57, "percent_of_channels_reflected": 47.6, "program's_estimate_of_the_k_sum's_error_in_the_conductance_percent": 0.6}}, "range_across_methods_as_percent_of_their_mean": 1.9, "resistivity_that_one_such_boundary_across_a_line_every_10_nm_would_add_uOhm_cm": {"r²SCAN": 15.9, "PBEsol": 15.7, "LAK": 16.0}, "copper_calculated_likewise": {"boundary": "Σ5 (210)[001] symmetric tilt boundary", "specific_resistance_fOhm_m2": {"r²SCAN": 0.142, "PBEsol": 0.14, "LAK": 0.146}, "this_boundary's_over_that": {"r²SCAN": 11, "PBEsol": 11, "LAK": 11}}, "the_boundary": {"about": "In r²SCAN, for the clean boundary in the periodic bicrystal. A bond joins unlike atoms within 3.61 Å. An atom is disturbed if its neighbours lie, as a root mean square, over a tenth of the shortest bond from their places in either grain.", "lattice_constants_A": [4.087, 4.087, 4.087], "energy_J_m2": 1.068, "excess_volume_A3_per_A2": 0.47, "repeat's_area_A2": 76.5, "the_boundary's_plane_is": "a mirror", "disturbed_atoms_per_nm2": 23.5, "net_bonds_missing_per_nm2": 5.2, "shortest_distances_A": {"bicrystal": {"Al–Al": 2.57, "Al–Sc": 2.75, "Sc–Sc": 3.11}, "bulk": {"Al–Al": 2.89, "Al–Sc": 2.89, "Sc–Sc": 4.09}}}, "its_electrons": {"method": "r²SCAN", "percent_reflected_at_0.15_eV_below_the_Fermi_level_at_it_and_0.15_eV_above": [49, 47, 47]}, "structure": {"repeat_in_the_plane_A": [[5.0051, -7.6453, 0.0], [5.0051, 7.6453, 0.0]], "lower_crystal": {"fills_the_heights_below_A": 3.135, "vectors_A": [[-5.0051, 7.6453, 0.0], [-5.0051, -7.6453, 0.0], [-3.3367, 2.1844, 0.8918]], "atoms_A": [["Sc", 0.834, -2.73, 6.925], ["Al", 0.0, 0.0, 6.479], ["Al", 0.0, -1.092, 9.155], ["Al", 2.503, -0.546, 7.817]]}, "atoms_between_A": [["Al", 4.17, -3.822, 3.362], ["Sc", 4.175, 3.825, 3.371], ["Al", 5.008, -6.554, 3.809], ["Al", 5.007, 1.094, 3.809], ["Al", 5.845, 6.013, 4.249], ["Sc", 5.846, -1.635, 4.251], ["Al", 6.68, 3.277, 4.701], ["Al", 6.674, -4.368, 4.708], ["Al", 7.512, 0.545, 5.153], ["Sc", 2.509, 0.55, 5.151], ["Al", 8.342, -2.185, 5.599], ["Al", 3.347, -2.19, 5.585], ["Al", 4.172, 2.737, 6.048], ["Sc", 4.166, -4.918, 6.052], ["Al", -0.004, 0.005, 6.476], ["Al", 5.015, 0.004, 6.483], ["Sc", 5.852, 4.922, 6.913], ["Al", 5.853, -2.744, 6.939], ["Al", 1.667, 2.183, 7.396], ["Al", 6.675, 2.192, 7.412], ["Al", 2.501, -0.532, 7.801], ["Sc", 7.51, -0.532, 7.845], ["Al", 3.339, -3.306, 8.281], ["Al", 3.355, 4.353, 8.294], ["Sc", 4.164, 1.612, 8.711], ["Al", 4.167, -6.007, 8.757], ["Al", 5.01, 6.573, 9.127], ["Al", 5.01, -1.093, 9.131], ["Al", 5.847, 3.778, 9.622], ["Sc", 5.849, -3.877, 9.666], ["Al", 1.69, 1.098, 10.137], ["Al", 6.598, 1.128, 10.225], ["Sc", 2.495, -1.598, 10.381], ["Al", 7.501, -1.635, 10.442], ["Al", 3.408, 3.195, 10.963], ["Al", 3.27, -4.389, 11.045], ["Sc", 9.162, 0.52, 11.407], ["Al", 4.121, 0.541, 11.537], ["Al", 5.018, 5.419, 11.654], ["Al", 4.995, -2.12, 11.673], ["Al", 5.575, -4.93, 12.958], ["Al", 6.579, -0.06, 12.958], ["Al", 1.623, -0.07, 12.958], ["Al", 2.558, -2.567, 12.958], ["Sc", 5.745, 2.762, 12.958], ["Sc", 7.536, -2.722, 12.958], ["Al", 4.995, -2.12, 14.243], ["Al", 5.018, 5.419, 14.263], ["Al", 4.121, 0.541, 14.38], ["Sc", 9.162, 0.52, 14.51], ["Al", 3.27, -4.389, 14.872], ["Al", 3.408, 3.195, 14.954], ["Al", 7.501, -1.635, 15.475], ["Sc", 2.495, -1.598, 15.536], ["Al", 6.598, 1.128, 15.692], ["Al", 1.69, 1.098, 15.78], ["Sc", 5.849, -3.877, 16.251], ["Al", 5.847, 3.778, 16.295], ["Al", 5.01, -1.093, 16.786], ["Al", 5.01, 6.573, 16.79], ["Al", 4.167, -6.007, 17.16], ["Sc", 4.164, 1.612, 17.206], ["Al", 3.355, 4.353, 17.623], ["Al", 3.339, -3.306, 17.636], ["Sc", 7.51, -0.532, 18.072], ["Al", 2.501, -0.532, 18.116], ["Al", 6.675, 2.192, 18.505], ["Al", 1.667, 2.183, 18.521], ["Al", 5.853, -2.744, 18.978], ["Sc", 5.852, 4.922, 19.004], ["Al", -0.004, 0.005, 19.441], ["Al", 5.015, 0.004, 19.434], ["Al", 4.172, 2.737, 19.869], ["Sc", 4.166, -4.918, 19.865], ["Al", 8.342, -2.185, 20.318], ["Al", 3.347, -2.19, 20.332], ["Al", 7.512, 0.545, 20.764], ["Sc", 2.509, 0.55, 20.766], ["Al", 6.68, 3.277, 21.216], ["Al", 6.674, -4.368, 21.209], ["Al", 5.845, 6.013, 21.668], ["Sc", 5.846, -1.635, 21.666], ["Al", 5.008, -6.554, 22.107], ["Al", 5.007, 1.094, 22.108], ["Al", 4.17, -3.822, 22.555], ["Sc", 4.175, 3.825, 22.546]], "upper_crystal": {"fills_the_heights_above_A": 22.782, "vectors_A": [[5.0051, -7.6453, 0.0], [5.0051, 7.6453, 0.0], [3.3367, -2.1844, 0.8918]], "atoms_A": [["Sc", -0.834, 2.73, 19.884], ["Al", 0.0, 0.0, 19.438], ["Al", 0.0, 1.092, 22.113], ["Al", -2.503, 0.546, 20.775]]}}, "run_times": ["r²SCAN relaxation between two leads, in our DFT code (150 atoms): 12 s on one H200.", "r²SCAN transmission in our DFT code (222 atoms): 233 s on one H200.", "PBEsol transmission in our DFT code (222 atoms): 181 s on one H200.", "LAK transmission in our DFT code (222 atoms): 489 s on one H200."]}